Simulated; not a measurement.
{"formula": "Y10In3Bi3", "space_group": "P-62m", "property": "Bader charges", "method": {"name": "r²SCAN, with Bader's analysis of the density", "program": "our DFT code", "known_error": "In our tests on over 100 crystals, our DFT code's and VASP's mean charges of an element differed by 0.01 e in the median, and by about 0.3 e at most, in perchlorates, where our DFT code's match a calculation with all the electrons."}, "notes": ["Sites are numbered by element in the order of the structure's list, and are given only where an element's atoms differ by 0.05 e or more.", "A Bader charge is not an oxidation state: in a salt it's usually smaller, and in an alloy it also counts how the atoms share the space.", "Our own script averages the atoms' charges, and gives any maximum of the density on a bond between two like atoms of a non-metal or metalloid to those atoms.", "Electrons between the atoms, as in an electride, count as an atom's unless the density has a maximum there.", "The values leave out spin–orbit coupling."], "caution": "The crystal's structure or ground state is in some doubt; see the notes after the results.", "values": {"mean_charges_e": {"Y": 1.31, "In": -2.35, "Bi": -2.0}, "charges_of_unlike_sites_e": {"Y1": 1.32, "Y2": 1.17, "Y3": 1.4}, "mean_basin_volumes_Å3": {"Y": 21.1, "In": 42.7, "Bi": 43.2}, "electrons_outside_the_atoms_per_formula_unit": 0.03}, "structure": {"cell": {"a": 9.032, "c": 6.636}, "sites": [["Y", "3f", 0.2385, 0, 0], ["Y", "3g", 0.762, 0, 0.5], ["Y", "4h", "1/3", "2/3", 0.2425], ["In", "3f", 0.6064, 0, 0], ["Bi", "3g", 0.3951, 0, 0.5]], "relaxed_in": "r²SCAN", "starting_structure": "a calculated one from the Alexandria database"}, "ground_state": {"method": "r²SCAN", "program": "our DFT code", "energy_above_hull_meV_per_atom": 0, "magnetic_order": "ferromagnetic", "kind_of_order_is_decided_in_this_method": false}, "notes_on_the_results": {"notes": ["The density has maxima away from the nuclei, whose 0.03 electrons per formula unit belong to no atom.", "The remaining notes are on the crystal's structure and ground state.", "The magnetic order is undecided, since the lowest states are too close to rank with confidence. DFT often gives a metal weak moments that the real one lacks, so this one's may not be real."]}, "run_times": {"this_property": ["Our DFT code, r²SCAN single point with Bader charges (16 atoms, 288 k-points, spin-polarised): 1.7 min on 16 vCPUs (AMD EPYC)."]}}